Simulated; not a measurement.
{"formula": "FeP2TeO8", "space_group": "P-1", "property": "Bader charges", "method": {"name": "r²SCAN+U (U = 2.5 eV on Fe), with Bader's analysis of the density", "program": "our DFT code", "known_error": "In our tests on over 100 crystals, our DFT code's and VASP's mean charges of an element differed by 0.01 e in the median, and by about 0.3 e at most, in perchlorates, where our DFT code's match a calculation with all the electrons."}, "notes": ["Sites are numbered by element in the order of the structure's list, and are given only where an element's atoms differ by 0.05 e or more.", "A Bader charge is not an oxidation state: in a salt it's usually smaller, and in an alloy it also counts how the atoms share the space.", "Our own script averages the atoms' charges, and gives any maximum of the density on a bond between two like atoms of a non-metal or metalloid to those atoms.", "The values leave out spin–orbit coupling.", "The remaining notes are on the crystal's structure and ground state.", "In our tests on oxides, the gap in r²SCAN with a U missed measured ones by 0.5 eV on average, and was about as often too wide as too narrow.", "r²SCAN+U can choose the wrong magnetic order, or give one to a crystal that really has none."], "values": {"mean_charges_e": {"Fe": 1.54, "P": 3.87, "Te": 2.57, "O": -1.48}, "charges_of_unlike_sites_e": {"O1": -1.53, "O2": -1.48, "O3": -1.53, "O4": -1.5, "O5": -1.43, "O6": -1.46, "O7": -1.39, "O8": -1.54}, "mean_basin_volumes_Å3": {"Fe": 12.2, "P": 2.9, "Te": 16.1, "O": 16.3}}, "structure": {"cell": {"a": 4.92, "b": 7.073, "c": 9.824, "alpha": 88.54, "beta": 82.3, "gamma": 88.83}, "sites": [["Fe", "2i", 0.071, 0.1864, 0.2717], ["P", "2i", 0.1076, 0.7499, 0.3956], ["P", "2i", 0.3629, 0.7203, 0.9121], ["Te", "2i", 0.4123, 0.2822, 0.8037], ["O", "2i", 0.1101, 0.75, 0.5478], ["O", "2i", 0.1813, 0.2902, 0.6373], ["O", "2i", 0.2154, 0.8824, 0.8491], ["O", "2i", 0.2416, 0.9245, 0.3177], ["O", "2i", 0.2622, 0.5363, 0.845], ["O", "2i", 0.2767, 0.6973, 0.0699], ["O", "2i", 0.3173, 0.5904, 0.3293], ["O", "2i", 0.3275, 0.2671, 0.1104]], "relaxed_in": "r²SCAN+U (U = 2.5 eV on Fe)", "starting_structure": "a calculated one from the Alexandria database"}, "ground_state": {"method": "r²SCAN+U", "program": "our DFT code", "energy_above_hull_meV_per_atom": 46, "magnetic_order": "antiferromagnetic"}, "notes_on_the_results": {"notes": ["The basins leave out 3% of the cell, where the density is under 0.001 electrons per bohr³."]}, "run_times": {"this_property": ["Our DFT code, r²SCAN+U single point with Bader charges (48 atoms, 60 k-points, spin-polarised): 3.1 min on 16 vCPUs (AMD EPYC)."]}}